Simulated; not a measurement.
{"formula": "BaZrF6", "space_group": "R-3", "property": "effective masses", "method": {"name": "r²SCAN without spin–orbit coupling or phonons, as the bare bands' conductivity masses, averaged over each edge's carriers at 300 K", "program": "The DFT code and BoltzTraP2 26.3.1"}, "notes": ["A carrier's mass is the harmonic mean over directions.", "The distance to the next band is the least at one k-point, among the states within 0.1 eV of the edge.", "Coordinates of k are in the reciprocal axes of the conventional cell.", "The remaining notes are on the crystal's structure and ground state.", "The gap of a halide in r²SCAN is typically 25 to 35% too narrow, by our tests."], "caution": "Some of these results are doubtful; see the notes after them.", "values": {"electron_mass_mₑ": 5.3, "electron_masses_by_direction_mₑ": {"in the ab plane": 5.5, "along c": 5.0}, "electron_density_of_states_mass_mₑ": 9.6, "effective_density_of_conduction_states_at_300_K_per_cm3": 7.5e+20, "conduction_bottom_at": "zone-boundary point k = (0.5, 0.5, 0)", "distance_to_the_next_conduction_band_eV": 0.0, "hole_mass_mₑ": 11, "hole_masses_by_direction_mₑ": {"in the ab plane": 8.4, "along c": 24}, "hole_density_of_states_mass_mₑ": 20, "effective_density_of_valence_states_at_300_K_per_cm3": 2.3e+21, "valence_top_at": "near k = (0.06, 0.17, 0.09)", "distance_to_the_next_valence_band_eV": 0.01}, "structure": {"cell": {"a": 7.421, "c": 7.487}, "sites": [["Ba", "3a", 0, 0, 0], ["Zr", "3b", 0, 0, 0.5], ["F", "18f", 0.0647, 0.2369, 0.6684]], "relaxed_in": "r²SCAN", "starting_structure": "a calculated one from the Open Quantum Materials Database"}, "ground_state": {"method": "r²SCAN", "program": "dft", "energy_above_hull_meV_per_atom": 37, "magnetic_order": "none"}, "notes_on_the_results": {"notes": ["The remaining notes are on the crystal's structure and ground state.", "The crystal lies 37 meV per atom above another structure of this formula, a measured one (COD 2106543) in space group P2_1/c."], "on_the_method": {"known_error": "We have no test on bands as narrow as its electrons' and holes', whose masses depend strongly on the functional, and whose real carriers often hop as small polarons."}}, "run_times": {"this_property": ["r²SCAN single point with band energies, 2 runs (8 atoms, 81 k-points): 4 s (bands at 1 k-point) and 21 s (bands at 96 k-points) on 4 vCPUs (Intel Xeon).", "r²SCAN single point with band energies, 4 runs (8 atoms, 81 k-points): from 6 s (bands at 254 k-points) to 9 s (bands at 320 k-points) on 16 vCPUs, summing to 30 s.", "BoltzTraP2, band interpolation and Boltzmann transport (8 atoms, 8 bands, 609 irreducible k-points): 11 s on 4 vCPUs (Intel Xeon).", "Together these used 10 vCPU-minutes."]}}